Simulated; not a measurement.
{"formula": "TbCr4Al8", "space_group": "I4/mmm", "property": "surface energy and work function", "of": {"face": "(1 1 0)", "termination": "half a plane of Cr, with 2 Al at 0.96 Å beneath it as cut"}, "method": {"name": "r²SCAN on a slab", "program": "our DFT code", "known_error": "In our r²SCAN tests on four faces of Fe and Ni, work functions were 0.25 to 1.0 eV too low, and Fe's mean surface energy matched measurement; other magnets' are untested."}, "notes": ["The slab was started in the crystal's magnetic order, and no other was tried at the face.", "The surface stress is rough: in our test on one face of a metal, it went from 0.8 to 1.9 N/m with the mesh and the thickness.", "The moments are sizes, for each element's outermost atoms, however deep those lie. Each is within a sphere whose radius is about 0.4 of its atom's shortest bond, so a change in that bond at the face changes the value by that alone.", "The cut leaves half of one plane on each side, and a face that ends in a whole plane can have very different values.", "The cut breaks 30.2 Al–Al (2.73 to 3.23 Å), 24.2 Cr–Al (2.61 to 2.75 Å) and 6.0 Tb–Cr (3.44 Å) bonds per nm², for the two new faces together.", "The slab is bare and stoichiometric. A learned potential (PET-OMat) chose its cut and starting positions, from which r²SCAN relaxed it. A reconstruction may have been missed, and no other thickness was tried.", "The remaining notes are on the crystal's structure and ground state.", "Tb is calculated as trivalent, with its 4f electrons held in the core, so their moment and levels are left out. Its PAW file is pslibrary's, regenerated with an added f projector that was set by agreement with VASP.", "r²SCAN can give a metal moments that are too large, or that the real one lacks, and can choose the wrong order."], "values": {"surface_energy_J_per_m2": 1.78, "work_function_eV": 4.28, "tensile_surface_stress_averaged_over_directions_N_per_m": 1.3, "outer_atoms_move_out_from_slab_middle_A": {"Cr": -0.11}, "moment_within_spheres_of_topmost_atoms_μB": {"Cr": 3.41}, "their_moment_within_spheres_in_the_crystal_μB": {"Cr": 2.9}}, "structure": {"cell": {"a": 9.017, "c": 5.19}, "sites": [["Tb", "2a", 0, 0, 0], ["Cr", "8f", 0.25, 0.25, 0.25], ["Al", "8i", 0.3488, 0, 0], ["Al", "8j", 0.2745, 0.5, 0]], "relaxed_in": "r²SCAN", "starting_structure": "a calculated one from the Materials Project", "slab": {"atoms": 52, "thickness_A": 12.8, "surface_cell": {"a": 5.19, "b": 12.75, "gamma": 90.0}}}, "ground_state": {"method": "r²SCAN", "program": "our DFT code", "energy_above_hull_meV_per_atom": 0, "magnetic_order_without_4f_moments": "antiferromagnetic"}, "notes_on_the_results": {"notes": ["Another cut of this face gives 1.77 J/m², as the mean of its two sides."]}, "run_times": {"this_property": ["The learned potential PET-OMat, first guess at the structure, which DFT may not use (26 atoms): 9 s on 4 vCPUs (AMD EPYC).", "The learned potential PET-OMat, screening and relaxations of candidate slabs, 4 runs: from 37 s (at most 96 atoms, 1 face) to 3.0 min (at most 200 atoms, 6 faces) on 16 vCPUs, summing to 7.1 min.", "Our DFT code, r²SCAN relaxation in a fixed cell, 5 runs (spin-polarised, cell with vacuum): from 78 s (52 atoms, 21 k-points, 7 steps) to 7.6 min (78 atoms, 16 k-points, 6 steps) on 16 vCPUs, summing to 18 min.", "Our DFT code, r²SCAN single point, 8 runs (spin-polarised): from 1.8 min (26 atoms, 540 k-points) to 7.6 min (78 atoms, 36 k-points, cell with vacuum) on 16 vCPUs, summing to 26 min.", "Together these used 14 vCPU-hours.", "These runs were for 5 cuts of its faces together."]}}